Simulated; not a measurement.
{"material": "amorphous Nd₀.₆Ti₀.₄O₁.₇ on GaN", "family": "amorphous insulators on GaN and silicon carbide", "design": {"channel": "GaN", "host": "Nd", "guest": "Ti", "share": 0.4, "nitrogen": 0}, "what": "band alignment of amorphous Nd₀.₆Ti₀.₄O₁.₇ on GaN(0001)", "method": "The line-up is the mean of 10 stacks in r²SCAN, and the insulator's edges are the median of 6 vibrating cells in dielectric-dependent PBE0. All were quenched with the learned potential PET-MAD. The channel's edges are HSE06's, with spin–orbit coupling. The code is our DFT code, but for the channel's lattice and spin–orbit shift and the permittivity, which are VASP's. The interfaces are abrupt, with no interlayer. A stack has a gap if r²SCAN gives it over 0.3 eV at its one k-point. The others are averaged in, and the barriers are unsound if they are the majority. The optical permittivity is from r²SCAN in VASP.", "check_against_measurements": {"summary": "Barriers for holes were compared with 18 photoemission values from three groups, mostly of simple oxides on GaN. A change of insulator within one group's values was 0.63 eV off, against 1.03 eV for predicting no change, but among the metal oxides alone it was hardly better than predicting no change. Barriers for electrons failed the same check (1.6 eV off, no better than no change), and oxynitrides, the interface's own dipole and the other properties are unchecked.", "properties": {"barrier for holes": {"bar": "missed, with an error in a change of 0.63 eV, where 0.5 was allowed and predicting no change gives 1.03", "least_change_taken_as_resolved": "0.65 eV"}}, "failed": {"barrier for electrons": "an error in a change of 1.63 eV, against a bar of 0.50 and 1.60 for predicting no change"}}, "known_limit": "Against 12 measured cases on GaN and SiC, ten of this method's conduction edges were within about 0.8 eV, as often high as low. MgO's was about 3 eV too low, and that of an oxide of Al and Ti 1.5 eV too high. So a change in the barrier for electrons between insulators was no better than predicting none. Where our DFT code holds a lanthanide's 4f shell in the core, it uses pslibrary's PAW files with an added f projector. That projector was set by agreement with VASP, so a repeat in VASP isn't wholly independent.", "caveats": ["The learned potential treated Nd as La. DFT has Nd with its 4f shell in the core, so the edges leave out any 4f levels.", "By our own rule, a cell is partly crystallised if its cations' strongest Bragg peak is over half a perfect crystal's. Glassy ones have 0.15 to 0.4 of it, and some lie between.", "The hybrid's gaps of these glasses can miss those of real films by about 2 eV either way. Silica's is 9.9 eV against a measured 8.9 (Afanas'ev and Stesmans, 2000), and MgO's barriers on GaN are 2.3 eV for holes and 0.1 for electrons, against a measured 1.2 and 2.8 (Supardan and colleagues, 2019)."], "percent_of_stacks_with_a_gap": 100.0, "channel_gap_ev": 3.154, "values": {"electron_barrier_ev": 1.408, "hole_barrier_ev": 0.632, "insulator_gap_ev": 5.193, "density_g_cm3": 5.634, "optical_permittivity": 4.263}, "standard_errors_of_sampling": {"electron_barrier_ev": 0.099, "hole_barrier_ev": 0.098, "insulator_gap_ev": 0.105, "density_g_cm3": 0.063, "optical_permittivity": 0.06}, "partly_crystallised_but_counted_with_the_rest": {"stacks": "0 of 10", "cells_of_the_glass": "0 of 6"}, "definitions": "The barrier for holes is the channel's valence edge less the insulator's, and that for electrons is the insulator's conduction edge less the channel's. By our own rule, the glass's valence edge passes over one filled level for every 20 anions, which in oxides usually puts it 0.2 to 0.7 eV under the highest, and with nitrogen can put it further. Its conduction edge passes over up to as many empty levels that are spread over fewer than ten atoms.", "run_times": ["r²SCAN and HSE06 on the channel's crystal in our DFT code (4 atoms): 11 s on 16 vCPUs (Intel Xeon).", "melt, quench and vibrations of the glass with PET-MAD, 6 runs (100 atoms): 1,339 to 1,452 s each on 4 vCPUs (AMD EPYC).", "r²SCAN relaxation of the glass in our DFT code, 6 runs (100 atoms): 347 to 812 s each on 16 vCPUs (AMD EPYC, Intel Xeon).", "levels of the glass in our DFT code, once with HSE06 and twice with dielectric-dependent PBE0, 6 runs (100 atoms): 278 to 523 s each on 16 vCPUs (AMD EPYC, Intel Xeon).", "melt and quench of the insulator on the channel with PET-MAD, 10 runs (285 atoms): 710 to 1,523 s each on 16 vCPUs (AMD EPYC, Intel Xeon).", "r²SCAN relaxation of the stack in our DFT code, 10 runs (375 atoms): 509 to 1,657 s each on 16 vCPUs (AMD EPYC, Intel Xeon)."]}